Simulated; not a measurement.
{"formula": "Sc2HfIr3", "space_group": "Cmmm", "property": "electric field gradients and quadrupole couplings", "method": {"name": "r²SCAN", "program": "dft", "known_error": "These runs use's own PAW data, which differ from the ground state's."}, "notes": ["The gradients are for atoms at rest. Vzz is the tensor's principal value of largest size. A coupling is the size of eQVzz/h, for the isotope's tabulated quadrupole moment Q (Stone, IAEA, INDC(NDS)-0833, 2021). A site's number counts its element's sites in the structure's order.", "Spin–orbit coupling is left out, which can move the gradients at and beside Hf and Ir. In our tests it moved some heavy elements' by next to nothing, and Bi's in Bi₂Se₃ by over half."], "caution": "Some of these results are doubtful; see the notes after them.", "values": {"sites": {"Sc": {"Vzz_1e21_V_per_m2": -0.93, "asymmetry": 0.31, "isotope": "45Sc", "quadrupole_coupling_size_MHz": 4.97, "highest_NQR_line_MHz": 1.05}, "Hf": {"Vzz_1e21_V_per_m2": -6.61, "asymmetry": 0.54, "isotope": "177Hf", "quadrupole_coupling_size_MHz": 539, "highest_NQR_line_MHz": 112}, "Ir1": {"Vzz_1e21_V_per_m2": 8.23, "asymmetry": 0.34, "Vzz_axis": "along c", "isotope": "191Ir", "quadrupole_coupling_size_MHz": 162, "highest_NQR_line_MHz": 82.8}, "Ir2": {"Vzz_1e21_V_per_m2": 8.23, "asymmetry": 0.08, "Vzz_axis": "along c", "isotope": "191Ir", "quadrupole_coupling_size_MHz": 162, "highest_NQR_line_MHz": 81.3}}}, "structure": {"cell": {"a": 4.439, "b": 13.298, "c": 3.434}, "sites": [["Sc", "4i", 0, 0.3314, 0], ["Hf", "2a", 0, 0, 0], ["Ir", "2c", 0.5, 0, 0.5], ["Ir", "4j", 0, 0.1644, 0.5]], "relaxed_in": "r²SCAN", "starting_structure": "a calculated one from the Alexandria database"}, "ground_state": {"method": "r²SCAN", "program": "dft", "energy_above_hull_meV_per_atom": 11, "magnetic_order": "none"}, "notes_on_the_results": {"notes": ["By Löwdin's projections in the DFT code, Ir1's d orbitals hold 8.05 electrons, and dxy + dx²−y² − (dxz + dyz)/2 − dz² is −0.10, with z along the axis of Vzz; Ir2's d orbitals hold 8.09 electrons, and dxy + dx²−y² − (dxz + dyz)/2 − dz² is −0.11, with z along the axis of Vzz. These counts move charge from anions to cations, so they compare only between sites with like neighbours, and to about 0.03 electron. A positive imbalance makes Vzz more positive, but uneven p orbitals, which aren't counted, often outweigh it.", "The gradient at Ir1 and Ir2 is less sure than the known error says.", "At Sc and Hf, a coarser mesh of k-points may change the gradient by up to a quarter, or by 0.04 × 10²¹ V/m² where it is small."]}, "run_times": {"this_property": ["r²SCAN single point with electric field gradients (6 atoms, 3,900 k-points): 3.9 min on 4 vCPUs (Intel Xeon).", "r²SCAN single point with electric field gradients on a coarser k-mesh as a check (6 atoms, 1,800 k-points): 51 s on 4 vCPUs (Intel Xeon).", "r²SCAN single point (6 atoms, 864 k-points): 30 s on 4 vCPUs (AMD EPYC).", "Together these used 21 vCPU-minutes."]}}